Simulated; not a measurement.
{"formula": "Cs2Cu2HfSe4", "space_group": "C222", "property": "orbital make-up of the electronic states", "method": {"name": "r²SCAN+rVV10, with Löwdin's projections of the states", "program": "our DFT code", "known_error": "In our tests on 61 crystals, our DFT code and VASP agreed within 0.05 eV on a centre and 1 point on a share nine times in ten, but another choice of orbitals often changes a share by 10 to 60% of itself, and typically moves a centre by 0.1 eV, or by 0.3 for an early metal's d and 0.7 for a metal's p."}, "notes": ["Our DFT code projects the states on free atoms' orbitals, made orthogonal by Löwdin's method, and our own script averages over energy, so counts and shares are approximate.", "A shell's centre is the mean energy of the middle 80% of its filled states, over all its element's atoms, and its marks are the means around their 10% and 90% points. Its count includes its share of the bonds, so a formally empty shell has one too.", "Energies are from the valence-band top, and states are counted down to −12 eV, or −17 for Cs 5p, Hf 5d and Se 4p. A shell may have gaps between its marks, so its centre is a mean and needn't be a level. Weight in a distant band can pull a mark far out, and the centre too.", "The shares of the highest filled and the lowest empty state are means over any states that are degenerate with them. Those within 0.3 eV can differ, since a flatter band nearby can outweigh that state.", "The empty d shell of Cs isn't projected on, so the other atoms' shares take in part of that weight.", "These states are calculated without spin–orbit coupling, which would split Cs 5p, Hf 5d and Se 4p.", "The remaining notes are on the crystal's structure and ground state.", "r²SCAN+rVV10 puts Cu's and Ag's filled d levels too high, so such a compound's gap is typically 0.6 to 1.1 eV too narrow, and can close."], "caution": "Some of these results are doubtful; see the notes after them.", "structure": {"cell": {"a": 5.9, "b": 14.4, "c": 5.904}, "sites": [["Cs", "4k", 0.25, 0.25, 0.2585], ["Cu", "2a", 0, 0, 0], ["Cu", "2c", 0.5, 0, 0.5], ["Hf", "2b", 0, 0.5, 0], ["Se", "8l", 0.2515, 0.4046, 0.7496]], "relaxed_in": "r²SCAN+rVV10", "starting_structure": "a calculated one, made by putting other elements into a structure from the Materials Project or the Crystallography Open Database and relaxing it with the learned potential PET-OMat"}, "values": {"filled_shells": {"Cs 5p": {"electrons_per_atom": 6.0, "centre_eV": -8.6, "lower_mark_eV": -9.0, "upper_mark_eV": -8.2}, "Cu 3d": {"electrons_per_atom": 9.8, "centre_eV": -1.54, "lower_mark_eV": -3.0, "upper_mark_eV": -0.4}, "Hf 5d": {"electrons_per_atom": 3.0, "centre_eV": null, "lower_mark_eV": null, "upper_mark_eV": -0.7}, "Se 4p": {"electrons_per_atom": 4.8, "centre_eV": -2.5, "lower_mark_eV": -4.1, "upper_mark_eV": -0.5}}, "shares_within_0.3_eV_of_the_valence_band_top_percent": {"Se 4p": 48, "Cu 3d": 45, "Hf 5d": 4, "the rest": 4}, "shares_within_0.3_eV_of_the_conduction_band_bottom_percent": {"Hf 5d": 41, "Se 4p": 10, "Cu 3d": 2, "the rest": 47}, "shares_of_the_highest_filled_state_percent": {"Se 4p": 49, "Cu 3d": 44, "Hf 5d": 5, "the rest": 2}, "shares_of_the_lowest_empty_state_percent": {"Hf 5d": 41, "Se 4p": 9, "Cu 3d": 1, "the rest": 49}}, "ground_state": {"method": "r²SCAN+rVV10", "program": "our DFT code", "energy_above_hull_meV_per_atom": 5, "magnetic_order": "none"}, "notes_on_the_results": {"notes": ["Part of Hf 5d lies far down, among the s bands, which pull its lower mark down to −9.3 eV, and can pull its centre too, which comes out at −2.74 eV, so neither is given as a value.", "The highest energy at which Cs 5p holds most of the states is −8.16 eV, and the next band begins 3.25 eV above that.", "The rest of the states lies in shells that aren't named, such as most elements' outer s, or in no orbital, as between the atoms. At the conduction-band bottom it is so large that the named shells are a poor description. Most metals' empty p shells aren't projected on, so their neighbours' counts and shares take in part of that weight."]}, "run_times": {"this_property": ["Our DFT code, r²SCAN+rVV10 single point with density of states (9 atoms, 5×5×5 k-mesh, 10×10×10 k-mesh for the density of states): 83 s on 16 vCPUs (Intel Xeon)."]}}